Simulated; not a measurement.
{"formula": "UPb", "space_group": "I4_1/amd", "property": "orbital make-up of the electronic states", "method": {"name": "r²SCAN, with Löwdin's projections of the states", "program": "our DFT code", "known_error": "In our tests on 61 crystals, our DFT code and VASP agreed within 0.05 eV on a centre and 1 point on a share nine times in ten, but another choice of orbitals often changes a share by 10 to 60% of itself, and typically moves a centre by 0.1 eV, or by 0.3 for an early metal's d and 0.7 for a metal's p."}, "notes": ["Our DFT code projects the states on free atoms' orbitals, made orthogonal by Löwdin's method, and our own script averages over energy, so counts and shares are approximate.", "A shell's centre is the mean energy of the middle 80% of its filled states, over all its element's atoms, and its marks are the means around their 10% and 90% points. Its count includes its share of the bonds, so a formally empty shell has one too.", "Energies are from the Fermi level, and states are counted down to −12 eV, or −17 for U 6d, Pb 6s and Pb 6p. A shell may have gaps between its marks, so its centre is a mean and needn't be a level. Weight in a distant band can pull a mark far out, and the centre too.", "In reality the 5f states of U are much changed by spin–orbit coupling and by correlation, which are left out, so their figures are only a rough guide.", "Densities of states are of both spins, and are converged to about 5%, except beside narrow peaks and in dips. Those at the Fermi level are averaged over about 0.1 eV, so beside a steep edge they take in its tail.", "The rest of the states lies in shells that aren't named, such as most elements' outer s, or in no orbital, as between the atoms. Most metals' empty p shells aren't projected on, so their neighbours' counts and shares take in part of that weight.", "The d shell of U is wide enough to take in part of the neighbours' states, so its weight in the filled states and at the Fermi level can be too high.", "These states are calculated without spin–orbit coupling, which would split Pb 6p.", "The remaining notes are on the crystal's structure and ground state.", "A real form can lie above another if it is made at high pressure or temperature. DFT can also misrank two forms, as r²SCAN puts rutile above anatase, and hcp Co above bcc.", "A partly filled 5f shell has several states in r²SCAN, and a calculation can end in one that is up to 0.1 eV per atom above the lowest, with another gap and another ranking of the magnetic orders. In our tests, r²SCAN's volumes for metals with moments on uranium ran from 4% too small to 7% too large.", "DFT can miss strong correlation in the 5f bands of uranium, so the real states at the Fermi level may be quite different.", "r²SCAN can give a metal moments that are too large, or that the real one lacks, and can choose the wrong order."], "caution": "The crystal's structure or ground state is in some doubt; see the notes after the results.", "structure": {"origin_choice": 2, "cell": {"a": 4.617, "c": 11.023}, "sites": [["U", "4a", 0, 0.75, 0.125], ["Pb", "4b", 0, 0.25, 0.375]], "relaxed_in": "r²SCAN", "starting_structure": "a measured one from the Crystallography Open Database"}, "values": {"filled_shells": {"U 6d": {"electrons_per_atom": 2.5, "centre_eV": -2.11, "lower_mark_eV": -7.4, "upper_mark_eV": -0.5}, "U 5f": {"electrons_per_atom": 3.0, "centre_eV": -0.66, "lower_mark_eV": -1.4, "upper_mark_eV": -0.2}, "Pb 6s": {"electrons_per_atom": 1.4, "centre_eV": -8.59, "lower_mark_eV": -9.6, "upper_mark_eV": -5.8}, "Pb 6p": {"electrons_per_atom": 2.5, "centre_eV": -2.04, "lower_mark_eV": -4.1, "upper_mark_eV": -0.6}}, "states_at_the_fermi_level_per_eV_per_atom": 0.98, "mean_states_per_eV_per_atom_in_ranges_from_the_fermi_level": {"−1.5 to 0 eV": 1.62, "−0.3 to 0 eV": 1.15, "0 to 0.3 eV": 0.83, "0 to 1.5 eV": 1.59}, "shares_at_the_fermi_level_percent": {"U 5f": 42, "U 6d": 35, "Pb 6p": 18, "Pb 6s": 2, "the rest": 4}, "states_at_the_fermi_level_per_eV_per_atom_of_its_element": {"U 6d": 0.68, "U 5f": 0.82, "Pb 6s": 0.034, "Pb 6p": 0.36}}, "ground_state": {"method": "r²SCAN", "program": "our DFT code", "energy_above_hull_meV_per_atom": 87, "magnetic_order": "antiferromagnetic"}, "notes_on_the_results": {"notes": ["Within 1.5 eV of the Fermi level the density of states, per eV and atom and averaged over about 0.1 eV, is highest (2.65) at −0.75 eV. It stays above half of that from −1.08 to −0.23 eV. Within 1.5 eV of the Fermi level it is lowest (0.71) at +0.35 eV.", "The remaining notes are on the crystal's structure and ground state.", "Its volume ends 7% larger than in the measured structure from which it began, which is beyond the usual error.", "The crystal lies 87 meV per atom above another structure of this formula, one built by analogy in space group P4/mmm.", "The ground state's moments on uranium are the spins alone, without the orbital moments that spin–orbit coupling brings. The real moments on uranium, and their order, may be quite different, and in many such metals they vanish.", "Relaxing the crystal in its magnetic order failed or led to another order, so its structure is not its own minimum."]}, "run_times": {"this_property": ["Our DFT code, r²SCAN single point with density of states (8 atoms, 8×8×8 k-mesh, 16×16×16 k-mesh for the density of states, spin-polarised): 3.1 min on 16 vCPUs (AMD EPYC)."]}}